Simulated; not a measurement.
{"step": "cyclo[CH(SiH)CHCHCHCH]* → (Cp)* + SiH*", "abbreviations": {"Cp": "cyclopentadienyl, C5H5"}, "face": "ZrSi₂(021)", "about": "Part of a network of reactions for the thermal atomic layer deposition of ZrSi2 on itself. The slab was cut from the crystal at rev-vdW-DF2's lattice (a = 3.698, b = 14.789, c = 3.674 Å), and is 8.9 Å thick, with its lowest 56% of atoms held and Si outermost. In rev-vdW-DF2 it had the lowest surface energy, by only 2.8%, of 36 endings of 9 low-index faces that aren't polar, each in its smallest cell, at chemical potentials midway between those of the film's equilibria with its two neighbouring solids. In rev-vdW-DF2's tests of this slab with Cl, CO and an adatom, a finer k-mesh than the energies' moved an energy of adsorption by up to 0.02 eV (1.3%), a wider cell (where the site was the same) by 0.03 eV (2.3%), and more held layers by 0.10 eV (7.1%), where the percentages are of those energies' mean size. By rev-vdW-DF2's static energies this ending would take up more Si even at the film's Si-poor limit, so a lone fragment here binds to a face that would probably be partly covered.", "method": "Plane-wave PAW DFT in our DFT code. rev-vdW-DF2 made the structures and vibrations, from starts that learned potentials proposed, and r²SCAN+rVV10, optB88-vdW and RPBE are single points on those structures. optB88-vdW is close kin to rev-vdW-DF2, so their agreement shows little, and RPBE has no dispersion, so it binds large fragments too weakly. A star marks what is adsorbed. Each fragment is alone in its cell on a clean face, where a film that grows is crowded and rough. Energies are electronic, with no zero-point energy unless they say so. The slab is Zr18Si36, with its lowest 30 atoms held, in a cell of 0.92 nm² by 27.5 Å, with a dipole correction. Its k-mesh is 2×2 shifted for structures and 3×3 for energies, which are extrapolated from a Gaussian smearing of 0.2 eV. Each energy had a search for lower electronic states. rev-vdW-DF2's also tested for a magnet, and the other methods have spin only where it found one. Wavenumbers are with the slab held still, so by the reduced mass the stretch of a bond to one of its atoms is too low, by up to about half where that atom is much the lighter. Reactants and products are each at their lowest found, and apart, from runs that aren't among those timed here. Atoms count as bonded within 1.22 times the sum of their covalent radii plus 0.1 Å, and hollows of different stacking aren't told apart.", "search": "The learned potential PET-MAD began 18 scans and 40 guesses with the bonds half made, and refined the lowest, which it also tried at 24 other places. Another learned potential climbed from 32 copies of the lowest tops. DFT tried 3 of the lowest paths, and a lower one may exist. Moves between sites and conformers are taken to be faster than the step. One calculator jumped between all these structures, which is the likely cause of any warning on its trajectory's energy.", "known_errors": ["Against 15 barriers of small molecules on Ru, Rh, Ir and NiAl, derived from measurements (three are those of functionals that match molecular beams, one of them RPBE), the mean absolute error was 0.41 eV (46% of the mean size) in rev-vdW-DF2, 0.50 (55%) in r²SCAN+rVV10, 0.35 (39%) in optB88-vdW and 0.16 (18%) in RPBE. On average rev-vdW-DF2 put the 7 from the gas 0.56 eV (77%) too low, the 5 splittings on the surface 0.29 eV (31%) too low and the 3 recombinations 0.28 eV (22%) too high. In rev-vdW-DF2, 29 differences between them of over 0.2 eV (0.87 on average) were 58% off, and 86% had the right sign. So rev-vdW-DF2 missed our pass mark (0.2 eV and 25%, with differences under 50% off and 85% right in sign). RPBE met it. Trends between faces are barely tested. No measured case had a halogen, a precursor or a large ligand, or was on Mo or a silicide.", "A random 162 steps were searched again on PET-MAD alone, about three times as hard and from another seed. In rev-vdW-DF2 its top was over 0.1 eV lower (about 14% of a typical barrier) in 24, and that much higher in 11. Only 10 of the lower ones were converged saddles that lead to the products, and those were at most 0.5 eV lower.", "As a test of the program alone, VASP made r²SCAN+rVV10 single points on the same structures for 1099 steps of smaller fragments without spin. Its barriers differed from our DFT code's by a mean 0.004 eV (0.6% of their mean size), and by at most 0.03."], "outcome": "The top is a saddle that was converged on DFT's forces, with a negative curvature along its mode. DFT relaxations from its two sides gave the structures before and after it. Those could stop at 0.05 eV/Å, so either may be a shelf and no true minimum.", "top_above_the_reactants_eV": {"rev-vdW-DF2": 0.32, "r²SCAN+rVV10": 0.4, "optB88-vdW": 0.3, "RPBE": 0.24, "range": "0.16 eV, 51% of their mean size (0.10 eV without RPBE)"}, "reaction_energy_eV": {"rev-vdW-DF2": -0.43, "r²SCAN+rVV10": -0.48, "optB88-vdW": -0.46, "RPBE": -0.46, "range": "0.05 eV, 11% of their mean size (0.05 eV without RPBE)", "signs": "agree"}, "rates": {"about": "By transition-state theory, at kT/h over the highest in free energy of the top and the two sides, with no tunnelling, diffusion or count of equivalent paths. Where two fragments meet, a constant is per site, and is to be multiplied by both coverages. The adsorbate's atoms vibrate harmonically on a rigid slab, with imaginary modes and those under 50 cm⁻¹ raised to that, which understates the entropy of what is loosely bound.", "°C": [200, 300, 400], "forward": {"rev-vdW-DF2_zero_point_change_to_the_top_eV": -0.04, "rev-vdW-DF2_prefactor_over_the_top_at_300_°C_per_s": "7.8e+13", "log10_rate_constant_per_s": {"rev-vdW-DF2": [10.8, 11.4, 11.8], "r²SCAN+rVV10": [9.9, 10.7, 11.2], "optB88-vdW": [11.0, 11.5, 12.0], "RPBE": [11.7, 12.1, 12.5], "range": [1.8, 1.4, 1.3], "range_without_RPBE": [1.1, 0.8, 0.8]}}, "backward": {"rev-vdW-DF2_zero_point_change_to_the_top_eV": -0.02, "rev-vdW-DF2_prefactor_over_the_top_at_300_°C_per_s": "3.8e+12", "log10_rate_constant_per_s": {"rev-vdW-DF2": [4.8, 6.2, 7.1], "r²SCAN+rVV10": [3.4, 5.0, 6.2], "optB88-vdW": [4.7, 6.1, 7.1], "RPBE": [5.4, 6.6, 7.5], "range": [2.0, 1.6, 1.3], "range_without_RPBE": [1.4, 1.2, 0.9]}}}, "in_rev-vdW-DF2": {"apart": {"cyclo[CH(SiH)CHCHCHCH]*": "Si to 2 Si and 1 Zr; C to 1 Si (×2)", "(Cp)*": "C to 1 Si; C to 1 Zr", "SiH*": "Si to 2 Si and 2 Zr"}, "along_the_path": {"before": {"eV_against_the_top_on_the_structures_mesh": -0.03, "parting_Si1–C3_Å": 2.03, "bonded": "Si to 1 Si and 1 Zr; C to 1 Si and 1 Zr; H to 1 Zr"}, "top": {"eV_against_the_top_on_the_structures_mesh": 0.0, "parting_Si1–C3_Å": 2.25, "bonded": "Si to 2 Si and 1 Zr; C to 1 Si"}, "after": {"eV_against_the_top_on_the_structures_mesh": -0.52, "parting_Si1–C3_Å": 3.58, "bonded": "Si to 2 Si and 2 Zr; C to 1 Si"}}, "at_the_top": {"bonds_to_the_slab_Å": {"Si1–Si(s)": [2.34, 2.89], "Si1–Zr(s)": [2.65], "C5–Si(s)": [2.07]}, "own_bonds_Å": {"Si1–H2": 1.5, "Si1–C3": 2.25, "C3–C5": 1.5, "C5–C7": 1.47, "C7–C9": 1.39, "C3–C11": 1.42, "C9–C11": 1.41}, "bader_charge_e": -0.5, "bader_charges_e": {"Si1": 0.77, "C3": -0.27, "C5": -0.47, "C7": -0.08, "C9": -0.02, "C11": -0.04}, "work_function_eV": {"clean": 4.95, "with_it": 3.97}, "d_band_centre_of_the_bonded_atoms_when_clean_eV": 1.29, "largest_move_of_a_slab_atom_Å": 0.19, "wavenumbers_cm-1": "127i 48 81 108 114 213 244 253 327 512 545 597 667 740 763 779 816 833 888 908 953 1015 1043 1066 1086 1190 1251 1347 1394 1447 2090 2802 3071 3075 3112 3133", "structure_Å": "Si1 0.00 0.00 1.09; H2 -0.23 -0.84 2.31; C3 -0.51 1.94 2.11; H4 -1.51 1.58 2.36; C5 -0.34 3.19 1.31; H6 -1.23 3.86 1.28; C7 0.92 3.77 1.80; H8 1.32 4.73 1.47; C9 1.50 2.92 2.73; H10 2.47 3.06 3.20; C11 0.60 1.86 2.98; H12 0.76 1.06 3.71; Zr(s) 1.10 0.21 -1.31; Si(s) -1.74 -0.22 -0.45; Si(s) 1.48 -2.25 0.04; Si(s) 0.45 2.81 -0.56"}}, "run_times": ["a search for a fragment's poses with the learned potential PET-MAD (66 atoms): 606 s on 16 vCPUs (Intel Xeon).", "a search for a step's saddles with the learned potential PET-MAD (66 atoms): 844 s on 16 vCPUs (Intel Xeon).", "rev-vdW-DF2 search for a saddle and its ends in our DFT code, with the learned potential PET-MAD choosing the steps, 2 runs (66 atoms): 238 to 595 s each on 16 vCPUs (AMD EPYC, Intel Xeon).", "rev-vdW-DF2 relaxation of a slab in our DFT code (54 atoms): 18 s on 16 vCPUs (AMD EPYC).", "rev-vdW-DF2 single point on a slab in our DFT code, with a search for lower electronic states, 3 runs (54 to 66 atoms): 10 to 330 s each on 16 vCPUs (AMD EPYC, Intel Xeon).", "r²SCAN+rVV10 single point on a slab in our DFT code, with a search for lower electronic states, 2 runs (54 to 66 atoms): 99 to 227 s each on 16 vCPUs (AMD EPYC, Intel Xeon).", "optB88-vdW single point on a slab in our DFT code, with a search for lower electronic states, 2 runs (54 to 66 atoms): 35 to 75 s each on 16 vCPUs (Intel Xeon).", "RPBE single point on a slab in our DFT code, with a search for lower electronic states, 2 runs (54 to 66 atoms): 18 to 42 s each on 16 vCPUs (AMD EPYC, Intel Xeon).", "searches for saddles and their ends with a learned potential, and not DFT (66 atoms): 48 s on one shared H100.", "rev-vdW-DF2 force constants of an adsorbate by finite differences in our DFT code, 2 runs (66 atoms): 277 to 359 s each on 16 vCPUs (AMD EPYC, Intel Xeon)."]}